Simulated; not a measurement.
{"formula": "Ca3Hf2ZrN6", "space_group": "C2/m", "property": "large polarons", "method": {"name": "r²SCAN, by Fröhlich's model and Feynman's solution of it, from the band masses, the Born charges and the vibrations at Γ", "program": "dft", "known_error": "In our tests on six simple semiconductors and halides, the electrons' coupling lay within 20% of the value that follows from measurements in five (listed by Devreese, arXiv:cond-mat/0004497) and was half of it in CuCl (whose measured phonon we took from memory), and holes, edges of d or f bands and compounds of Pb, Bi or Po weren't tested."}, "notes": ["Spin–orbit coupling is left out. Where an edge is made of the levels of Hf, other than s levels, it can change that carrier's mass severalfold, and the other values change with the mass.", "Masses are in electron masses, at the polar phonons' energy from each band edge, and α is the Fröhlich coupling. The model leaves out short-range forces, which can trap a carrier whatever its α.", "Here k is in the reciprocal vectors of the cell that is given."], "caution": "Some of these results are doubtful; see the notes after them.", "structure": {"cell": {"a": 5.697, "b": 9.867, "c": 5.901, "beta": 108.77}, "sites": [["Ca", "2a", 0, 0, 0], ["Ca", "4g", 0, 0.3333, 0], ["Hf", "4h", 0, 0.1667, 0.5], ["Zr", "2d", 0, 0.5, 0.5], ["N", "4i", 0.2357, 0, 0.7136], ["N", "8j", 0.2389, 0.3322, 0.7136]], "relaxed_in": "r²SCAN", "starting_structure": "a calculated one from the Alexandria database"}, "values": {"electron_frohlich_coupling": null, "electron_polaron_binding_meV": null, "electron_polaron_mass_m_e": null, "hole_frohlich_coupling": 1.04, "hole_polaron_binding_meV": 75, "hole_polaron_mass_m_e": 0.61, "mean_longitudinal_polar_phonon_meV": 71}, "ground_state": {"method": "r²SCAN", "program": "dft", "energy_above_hull_meV_per_atom": 1, "magnetic_order": "none"}, "notes_on_the_results": {"notes": ["ε∞ is 8.27 and ε₀ is 66.4, and 1/ε∞ − 1/ε₀, as a mean over directions, is 0.105. The longitudinal polar modes that screen most lie at about 76 meV.", "Electrons, at the zone-boundary point k = (0.5, 0.5, −0.5): the conductivity mass is 0.31, and α uses ⟨√m⟩² = 0.35. Summed over the polar modes, α is 0.87, and with a mean phonon of 71 meV the length √(ħ/2mω) is 12.4 Å. The polaron is bound by 62.3 meV, and its mass is 0.37. With the band's anisotropy, the coupling is taken to add to the polaron's mass as α = 1.03 would in a round band. By direction and band, the masses run from about 0.21 to 1.3 or more, so one mass stands for them only roughly. None of these numbers for the electrons counts as a value, since in r²SCAN another valley at the zone-boundary point k = (0, 1, 0), or a flat stretch of the band, lies within 0.05 eV of their edge, and the model leaves that out.", "Holes, at Γ: the conductivity mass is 0.50, and α uses ⟨√m⟩² = 0.50, over 2 bands. Summed over the polar modes, α is 1.04, and with a mean phonon of 71 meV the length √(ħ/2mω) is 10.4 Å. The polaron is bound by 74.6 meV, and its mass is 0.61. By direction and band, the masses run from about 0.22 to 1.1 or more, so one mass stands for them only roughly.", "With so narrow a calculated gap, ε∞ and a light band's mass can be far off, and the polarons' values with them.", "The remaining notes are on the crystal's structure and ground state.", "At its size, the gap in r²SCAN is typically 20 to 40% too narrow, by our tests, and can be under half the real one."]}, "run_times": {"this_property": ["r²SCAN DFPT Γ-point phonons, permittivity and Born charges with their ground state (12 atoms, 100 k-points, further k-points of its own for the field's response): 3.0 min on 16 vCPUs (Intel Xeon).", "r²SCAN single point with band energies, 2 runs (12 atoms, 160 k-points): 17 s (bands at 189 k-points) and 28 s (bands at 105 k-points) on 16 vCPUs (Intel Xeon).", "r²SCAN single point with band energies, 2 runs (12 atoms, 160 k-points, bands at 5 k-points): 15 to 21 s each on 4 vCPUs (Intel Xeon).", "Together these used 62 vCPU-minutes."]}}